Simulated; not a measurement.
{"formula": "La2Rh5Zn2Sn", "space_group": "P4/mbm", "property": "plasma frequency and Fermi velocity", "method": {"name": "r²SCAN", "program": "The DFT code and BoltzTraP2 26.3.1", "known_error": "In our tests on 28 metals, its plasma frequencies missed the measured ones by 13% in the median and were mostly too high, most of all in the magnets Fe and FeSn, at 1.7 and 2.6 times the measured."}, "notes": ["BoltzTraP2 interpolated the bands from 170 irreducible k-points. The sums over the Fermi surface are at 300 K, without spin–orbit coupling. The plasma frequency is Drude's, unscreened. All electrons are taken to have one mean free path λ, which isn't calculated. Correlations that make electrons heavier are left out."], "values": {"plasma_frequency_eV": 3.68, "rms_fermi_velocity_1e5_m_per_s": 4.72, "resistivity_times_mean_free_path_1e-16_ohm_m2": 18.4, "lowest_plasma_frequency_eV": 2.88, "highest_plasma_frequency_eV": 4.9, "resistivity_times_mean_free_path_along_best_axis_1e-16_ohm_m2": 11.0, "resistivity_times_mean_free_path_along_worst_axis_1e-16_ohm_m2": 27.6}, "structure": {"cell": {"a": 9.846, "c": 3.663}, "sites": [["La", "4g", 0.1758, 0.6758, 0], ["Rh", "2c", 0, 0.5, 0.5], ["Rh", "8j", 0.0664, 0.2078, 0.5], ["Zn", "4g", 0.3782, 0.8782, 0], ["Sn", "2a", 0, 0, 0]], "relaxed_in": "r²SCAN", "starting_structure": "a calculated one from the Alexandria database"}, "ground_state": {"method": "r²SCAN", "program": "dft", "energy_above_hull_meV_per_atom": 40, "magnetic_order": "none"}, "notes_on_the_results": {"notes": ["The plasma frequency is 2.88 eV in the ab plane and 4.90 along c, with a root mean square of 3.68. On their own k-mesh, these sums have 0.41 states per eV and atom at the Fermi level.", "The resistivity times λ is 27.6 × 10⁻¹⁶ Ω m² in the ab plane and 11.0 along c, with a harmonic mean of 18.4."]}, "run_times": {"this_property": ["r²SCAN single point with band energies, 5 runs (20 atoms, 126 k-points): from 19 s (bands at 75 k-points) to 95 s (bands at 320 k-points) on 16 vCPUs (Intel Xeon), summing to 4.3 min.", "BoltzTraP2, band interpolation and Boltzmann transport, 3 runs (20 atoms): from 4 s (10 bands, 36 irreducible k-points) to 4 s (12 bands, 170 irreducible k-points) on 4 vCPUs (Intel Xeon), summing to 12 s.", "Together these used 70 vCPU-minutes."]}}